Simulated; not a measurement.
{"formula": "Li2SnBr4", "space_group": "C2/m", "property": "band gap", "method": {"name": "HSE06, without phonons or spin–orbit coupling, but for the values that name the coupling", "program": "dft", "known_error": "In our tests on 31 oxides and halides of Zn, Cd, Ga, In, Ge, Sn or Sb, HSE06's gap was nearly always narrower than the measured one, by 0.55 eV on average."}, "notes": ["HSE06's band edges were sought on its k-mesh, at points where the ground state's bands lie at or near their edges, and where its own levels pointed to a narrower gap. So a place that symmetry doesn't fix is usually taken from those bands, and is only rough.", "The change that spin–orbit coupling makes to the gap is from HSE06 made self-consistent with it.", "Coordinates of k are in the reciprocal axes of the conventional cell."], "caution": "The crystal's structure or ground state is in some doubt; see the notes after the results.", "values": {"band_gap_eV": 3.04, "gap_type": "indirect", "valence_top_at": "near k = (0.09, 0.3, 0.12)", "conduction_bottom_at": "zone-boundary point k = (1, 0, 0)", "least_direct_gap_eV": 3.15, "least_direct_gap_at": "zone-boundary point k = (1, 0, 0)", "band_gap_with_spin_orbit_eV": 2.98, "least_direct_gap_with_spin_orbit_eV": 3.08}, "structure": {"cell": {"a": 14.26, "b": 4.298, "c": 6.664, "beta": 109.95}, "sites": [["Li", "4i", 0.2923, 0, 0.3449], ["Sn", "2a", 0, 0, 0], ["Br", "4i", 0.1322, 0, 0.4555], ["Br", "4i", 0.362, 0, 0.0356]], "relaxed_in": "r²SCAN+rVV10", "starting_structure": "a calculated one from the Alexandria database"}, "ground_state": {"method": "r²SCAN+rVV10", "program": "dft", "energy_above_hull_meV_per_atom": 47, "band_gap_eV": 2.58, "band_gap_with_spin_orbit_eV": 2.52, "magnetic_order": "none"}, "notes_on_the_results": {"notes": ["The remaining notes are on the crystal's structure and ground state.", "The crystal's relaxation moved far from the starting structure."]}, "run_times": {"this_property": ["HSE06 single point with band energies, 2 runs (7 atoms): 8 s (30 k-points, bands at 2 k-points) and 15 s (72 k-points, bands at 4 k-points) on 16 vCPUs (Intel Xeon).", "HSE06+SOC single point with band energies (7 atoms, 30 k-points, bands at 2 k-points): 54 s on 16 vCPUs (Intel Xeon).", "Together these used 21 vCPU-minutes."]}}